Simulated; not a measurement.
{"formula": "BaSeS", "space_group": "Cmcm", "property": "band gap", "method": {"name": "HSE06, without phonons or spin–orbit coupling, but for the values that name the coupling", "program": "dft", "known_error": "In our tests on 150 semiconductors to which it gave 1 to 4 eV, HSE06 missed the measured gap by 0.3 eV on average, and was up to about 1 eV too narrow in ionic ones."}, "notes": ["HSE06's band edges were sought on its k-mesh, at points where the ground state's bands lie at or near their edges, and where its own levels pointed to a narrower gap. So a place that symmetry doesn't fix is usually taken from those bands, and is only rough.", "Coordinates of k are in the reciprocal axes of the conventional cell."], "structure": {"cell": {"a": 4.366, "b": 19.017, "c": 4.361}, "sites": [["Ba", "4c", 0, 0.1399, 0.25], ["Se", "4c", 0, 0.4325, 0.25], ["S", "4c", 0, 0.3127, 0.25]], "relaxed_in": "r²SCAN+rVV10", "starting_structure": "a calculated one from the Alexandria database"}, "values": {"band_gap_eV": 1.84, "gap_type": "indirect", "valence_top_at": "near k = (0.34, 0, 0)", "conduction_bottom_at": "near k = (0, 0.33, 0)", "least_direct_gap_eV": 2.0, "least_direct_gap_at": "near k = (0, 0.13, 0)", "band_gap_with_spin_orbit_eV": 1.84}, "ground_state": {"method": "r²SCAN+rVV10", "program": "dft", "energy_above_hull_meV_per_atom": 55, "band_gap_eV": 1.26, "magnetic_order": "none"}, "notes_on_the_results": {"notes": ["Spin–orbit coupling doesn't change the gap in r²SCAN on this structure, and so is taken not to change HSE06's."]}, "run_times": {"this_property": ["HSE06 single point with band energies (6 atoms, 100 k-points, bands at 8 k-points): 15 s on 16 vCPUs (AMD EPYC).", "r²SCAN single point, 2 runs (6 atoms): 7 s (60 k-points) and 10 s (200 k-points) on 4 vCPUs (AMD EPYC).", "r²SCAN single point with band energies, 4 runs (6 atoms, 60 k-points): from 6 s (bands at 10 k-points) to 12 s (bands at 77 k-points) on 4 vCPUs (AMD EPYC), summing to 33 s.", "r²SCAN+SOC single point with band energies (6 atoms, 60 k-points, with a search for the band edges over many further k-points): 9 s on 16 vCPUs (AMD EPYC).", "Together these used 9.7 vCPU-minutes.", "Of these, the runs added for a study of the band edges with spin–orbit coupling (methods run: r²SCAN, r²SCAN+SOC) used 5.7 vCPU-minutes.", "A calculation may also rest on runs that weren't added for it."]}}